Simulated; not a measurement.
{"material": "amorphous Sc₀.₇Si₀.₃O₁.₆₅ on GaN", "family": "amorphous insulators on GaN and silicon carbide", "design": {"channel": "GaN", "host": "Sc", "guest": "Si", "share": 0.3, "nitrogen": 0}, "what": "one cell of amorphous Sc₀.₇Si₀.₃O₁.₆₅", "formula": "Sc28O66Si12", "method": "Quenched from the melt with the learned potential PET-MAD, which also gave the vibrations, and relaxed with its cell in r²SCAN (our DFT code). The gap with vibrations is from one snapshot, so its difference from the gap at rest is noisy. A gap is at Γ. It passes over one filled level for every 20 anions, and up to as many empty ones that are spread over fewer than ten atoms. Our DFT code is version 0.2.0, and VASP is version 6.6.1, in our patched build r10. PET-MAD gives forces in two ways, as the gradient of its energy and by a quicker direct prediction, which needn't agree with it. This cell was quenched with the gradient, and the glasses in the method's own check against measurements with the direct forces. The optical permittivity is from r²SCAN in VASP.", "check_against_measurements": {"summary": "Barriers for holes were compared with 18 photoemission values from three groups, mostly of simple oxides on GaN. A change of insulator within one group's values was 0.63 eV off, against 1.03 eV for predicting no change, but among the metal oxides alone it was hardly better than predicting no change. Barriers for electrons failed the same check (1.6 eV off, no better than no change), and oxynitrides, the interface's own dipole and the other properties are unchecked.", "properties": {"barrier for holes": {"bar": "missed, with an error in a change of 0.63 eV, where 0.5 was allowed and predicting no change gives 1.03", "least_change_taken_as_resolved": "0.65 eV"}}, "failed": {"barrier for electrons": "an error in a change of 1.63 eV, against a bar of 0.50 and 1.60 for predicting no change"}}, "known_limit": "Against 12 measured cases on GaN and SiC, ten of this method's conduction edges were within about 0.8 eV, as often high as low. MgO's was about 3 eV too low, and that of an oxide of Al and Ti 1.5 eV too high. So a change in the barrier for electrons between insulators was no better than predicting none.", "caveats": ["By our own rule, a cell is partly crystallised if its cations' strongest Bragg peak is over half a perfect crystal's. Glassy ones have 0.15 to 0.4 of it, and some lie between.", "The hybrid's gaps of these glasses can miss those of real films by about 2 eV either way. Silica's is 9.9 eV against a measured 8.9 (Afanas'ev and Stesmans, 2000), and MgO's barriers on GaN are 2.3 eV for holes and 0.1 for electrons, against a measured 1.2 and 2.8 (Supardan and colleagues, 2019)."], "quench_ps": 14.4, "partly_crystallised": false, "density_g_cm3": 3.296, "optical_permittivity_zz": 3.514, "gap_ev": {"r2scan": 4.658, "hse06": 5.866, "dielectric_dependent_pbe0": 6.967, "dielectric_dependent_pbe0_with_vibrations": 6.628}, "cations": {"Sc": {"anions_around": 5.893, "median_bond_angstrom": 2.123}, "Si": {"anions_around": 4.0, "median_bond_angstrom": 1.631}}, "largest_force_left_ev_angstrom": 0.024, "structure_from_learned_potential": {"lattice_angstrom": [[11.006, 0.0, 0.0], [0.0, 11.006, 0.0], [0.0, 0.0, 11.006]], "sites_fractional": [["O", 0.4293, 0.9786, 0.5375], ["Sc", 0.6547, 0.1419, 0.4681], ["Sc", 0.8873, 0.9238, 0.4545], ["Si", 0.0107, 0.6501, 0.5583], ["Sc", 0.6125, 0.6712, 0.096], ["Sc", 0.5423, 0.9324, 0.8884], ["O", 0.4011, 0.4814, 0.5493], ["O", 0.3075, 0.458, 0.9762], ["O", 0.477, 0.9182, 0.2715], ["O", 0.5259, 0.55, 0.9429], ["O", 0.4992, 0.3292, 0.0831], ["O", 0.21, 0.842, 0.1697], ["Si", 0.6058, 0.861, 0.3291], ["Si", 0.3791, 0.579, 0.9233], ["O", 0.6452, 0.8989, 0.729], ["Si", 0.7883, 0.1083, 0.9834], ["Sc", 0.8338, 0.5403, 0.7899], ["Sc", 0.4472, 0.5907, 0.3722], ["Sc", 0.7712, 0.2691, 0.7112], ["Sc", 0.7211, 0.6386, 0.4977], ["O", 0.2019, 0.9681, 0.3948], ["O", 0.1074, 0.6878, 0.667], ["O", 0.7002, 0.2068, 0.0442], ["O", 0.8652, 0.562, 0.3524], ["O", 0.3114, 0.142, 0.1903], ["Sc", 0.1395, 0.6955, 0.0599], ["Sc", 0.3669, 0.0512, 0.3543], ["O", 0.9568, 0.8073, 0.0705], ["O", 0.6852, 0.8019, 0.218], ["Si", 0.8027, 0.4754, 0.0949], ["O", 0.6838, 0.4366, 0.7411], ["O", 0.6227, 0.503, 0.4243], ["Si", 0.0629, 0.3301, 0.6951], ["O", 0.2924, 0.6783, 0.4411], ["O", 0.9555, 0.9379, 0.8605], ["Sc", 0.517, 0.5119, 0.6927], ["O", 0.878, 0.6117, 0.6131], ["Sc", 0.2485, 0.572, 0.6035], ["Sc", 0.0333, 0.145, 0.9236], ["O", 0.5395, 0.2526, 0.5869], ["O", 0.3988, 0.1178, 0.7361], ["O", 0.9337, 0.4209, 0.1336], ["O", 0.0872, 0.3097, 0.9772], ["Sc", 0.1414, 0.0901, 0.511], ["Sc", 0.5363, 0.8263, 0.6121], ["O", 0.8575, 0.7088, 0.8615], ["O", 0.7015, 0.4166, 0.1852], ["O", 0.7143, 0.9915, 0.9357], ["O", 0.9633, 0.8988, 0.2893], ["Sc", 0.4106, 0.316, 0.4506], ["O", 0.6135, 0.2091, 0.8142], ["O", 0.6038, 0.6599, 0.6437], ["O", 0.8142, 0.3068, 0.5303], ["O", 0.7325, 0.2247, 0.3306], ["O", 0.3156, 0.2128, 0.9724], ["O", 0.9126, 0.0828, 0.0632], ["O", 0.2096, 0.9864, 0.6584], ["Sc", 0.0388, 0.495, 0.319], ["O", 0.1757, 0.4234, 0.7059], ["Sc", 0.3927, 0.823, 0.1194], ["Sc", 0.8727, 0.7292, 0.2533], ["O", 0.0857, 0.536, 0.4963], ["O", 0.0666, 0.6595, 0.2389], ["O", 0.3858, 0.4201, 0.3043], ["Sc", 0.1658, 0.7864, 0.3515], ["O", 0.5405, 0.8, 1.0], ["O", 0.4093, 0.8799, 0.7473], ["O", 0.0231, 0.7677, 0.47], ["O", 0.9599, 0.1058, 0.4425], ["O", 0.156, 0.0479, 0.0249], ["O", 0.7703, 0.4463, 0.9544], ["Sc", 0.3307, 0.3461, 0.1441], ["Si", 0.9525, 0.8005, 0.9226], ["Sc", 0.2578, 0.3321, 0.8553], ["Si", 0.9356, 0.2491, 0.4655], ["O", 0.754, 0.1055, 0.6252], ["O", 0.4374, 0.3489, 0.7846], ["O", 0.0515, 0.2714, 0.5595], ["O", 0.853, 0.1616, 0.8546], ["O", 0.3624, 0.591, 0.7739], ["O", 0.3179, 0.6899, 0.0], ["O", 0.793, 0.6202, 0.1134], ["O", 0.9565, 0.3344, 0.3512], ["O", 0.2829, 0.189, 0.4663], ["Sc", 0.0352, 0.9579, 0.1429], ["Sc", 0.5975, 0.3626, 0.9372], ["Sc", 0.085, 0.8624, 0.7243], ["Si", 0.358, 0.9922, 0.6663], ["O", 0.9421, 0.9259, 0.6319], ["O", 0.6755, 0.9712, 0.4047], ["O", 0.3952, 0.987, 0.014], ["O", 0.0635, 0.5486, 0.9861], ["O", 0.7964, 0.7762, 0.4206], ["O", 0.5611, 0.757, 0.4307], ["Sc", 0.7672, 0.4063, 0.3624], ["Sc", 0.803, 0.9836, 0.7489], ["O", 0.9332, 0.3822, 0.7423], ["O", 0.1573, 0.4217, 0.1792], ["Sc", 0.6123, 0.2447, 0.1987], ["Si", 0.4979, 0.2268, 0.7256], ["Si", 0.0652, 0.426, 0.0627], ["Si", 0.2974, 0.0911, 0.0508], ["O", 0.4686, 0.6662, 0.2049], ["O", 0.5033, 0.1844, 0.3517], ["O", 0.0967, 0.7735, 0.8925], ["O", 0.1145, 0.2116, 0.7704]]}, "structure_after_r2scan": {"lattice_angstrom": [[10.905, -0.077, 0.226], [-0.077, 11.238, 0.036], [0.226, 0.036, 10.904]], "sites_fractional": [["O", 0.4412, 0.9902, 0.534], ["Sc", 0.634, 0.1261, 0.473], ["Sc", 0.892, 0.9274, 0.45], ["Si", 0.0135, 0.6502, 0.5654], ["Sc", 0.6133, 0.6793, 0.086], ["Sc", 0.5419, 0.9366, 0.8789], ["O", 0.3894, 0.4807, 0.5359], ["O", 0.3163, 0.4607, 0.977], ["O", 0.4712, 0.9153, 0.2684], ["O", 0.5298, 0.5606, 0.9454], ["O", 0.5061, 0.3291, 0.0827], ["O", 0.2057, 0.8437, 0.1623], ["Si", 0.5983, 0.8578, 0.3243], ["Si", 0.384, 0.5825, 0.9172], ["O", 0.6556, 0.8976, 0.7179], ["Si", 0.7904, 0.1001, 0.9833], ["Sc", 0.8356, 0.5306, 0.7966], ["Sc", 0.4322, 0.5948, 0.3663], ["Sc", 0.7738, 0.268, 0.7141], ["Sc", 0.7318, 0.6382, 0.5025], ["O", 0.198, 0.9638, 0.4014], ["O", 0.1081, 0.6866, 0.6733], ["O", 0.7089, 0.1891, 0.0614], ["O", 0.8567, 0.5625, 0.3606], ["O", 0.3093, 0.1422, 0.1867], ["Sc", 0.1406, 0.6948, 0.0563], ["Sc", 0.3593, 0.0523, 0.3514], ["O", 0.9486, 0.8032, 0.0719], ["O", 0.6861, 0.8039, 0.2141], ["Si", 0.7956, 0.4733, 0.105], ["O", 0.6862, 0.4362, 0.7428], ["O", 0.6265, 0.4902, 0.4709], ["Si", 0.0658, 0.3273, 0.6939], ["O", 0.285, 0.6795, 0.4335], ["O", 0.9396, 0.9118, 0.8449], ["Sc", 0.5329, 0.4996, 0.6528], ["O", 0.8777, 0.6146, 0.6228], ["Sc", 0.2504, 0.5722, 0.6125], ["Sc", 0.0386, 0.1566, 0.9295], ["O", 0.5328, 0.2547, 0.5853], ["O", 0.4094, 0.1109, 0.7441], ["O", 0.931, 0.4277, 0.1358], ["O", 0.0907, 0.3158, 0.9834], ["Sc", 0.1288, 0.0805, 0.5218], ["Sc", 0.5447, 0.8254, 0.6047], ["O", 0.8544, 0.6882, 0.8764], ["O", 0.7005, 0.4119, 0.205], ["O", 0.7122, 0.9937, 0.9252], ["O", 0.9731, 0.8928, 0.2893], ["Sc", 0.4007, 0.3116, 0.4485], ["O", 0.6122, 0.2179, 0.8177], ["O", 0.6018, 0.6621, 0.6429], ["O", 0.8256, 0.3132, 0.5392], ["O", 0.7237, 0.2245, 0.3494], ["O", 0.318, 0.2193, 0.9677], ["O", 0.9158, 0.0669, 0.0545], ["O", 0.2169, 0.9865, 0.6645], ["Sc", 0.0356, 0.5007, 0.3233], ["O", 0.1768, 0.4229, 0.703], ["Sc", 0.3924, 0.8276, 0.1137], ["Sc", 0.8684, 0.7279, 0.2525], ["O", 0.0826, 0.5378, 0.4998], ["O", 0.0609, 0.6621, 0.2394], ["O", 0.3882, 0.4179, 0.3003], ["Sc", 0.1592, 0.7909, 0.3491], ["O", 0.5416, 0.8085, 0.9941], ["O", 0.4149, 0.8793, 0.7397], ["O", 0.0229, 0.7699, 0.4823], ["O", 0.9594, 0.111, 0.4314], ["O", 0.1584, 0.0525, 0.0191], ["O", 0.7627, 0.4417, 0.9648], ["Sc", 0.3333, 0.348, 0.1413], ["Si", 0.9464, 0.7877, 0.9232], ["Sc", 0.259, 0.3425, 0.8554], ["Si", 0.9392, 0.2496, 0.4635], ["O", 0.7469, 0.1111, 0.6233], ["O", 0.4369, 0.3521, 0.7781], ["O", 0.0527, 0.2648, 0.5605], ["O", 0.8597, 0.158, 0.8535], ["O", 0.3677, 0.5849, 0.7675], ["O", 0.3198, 0.6915, 0.9931], ["O", 0.7846, 0.6147, 0.1223], ["O", 0.9588, 0.3384, 0.3503], ["O", 0.2758, 0.1817, 0.4695], ["Sc", 0.039, 0.9502, 0.1333], ["Sc", 0.5873, 0.3801, 0.9277], ["Sc", 0.0862, 0.8623, 0.7212], ["Si", 0.3656, 0.9943, 0.6656], ["O", 0.9688, 0.9596, 0.6191], ["O", 0.6665, 0.9626, 0.4043], ["O", 0.3964, 0.9926, 0.008], ["O", 0.0706, 0.5489, 0.9828], ["O", 0.7982, 0.7808, 0.4243], ["O", 0.5544, 0.7497, 0.4233], ["Sc", 0.7638, 0.4002, 0.3817], ["Sc", 0.8066, 0.9906, 0.7421], ["O", 0.9365, 0.3779, 0.7486], ["O", 0.1576, 0.4305, 0.181], ["Sc", 0.6148, 0.2461, 0.2045], ["Si", 0.4978, 0.2283, 0.7289], ["Si", 0.0665, 0.432, 0.0661], ["Si", 0.3003, 0.0971, 0.0449], ["O", 0.4652, 0.6713, 0.1981], ["O", 0.4951, 0.1826, 0.3491], ["O", 0.0959, 0.7757, 0.8946], ["O", 0.1212, 0.2158, 0.7714]]}, "run_times": ["r²SCAN and HSE06 on the channel's crystal in our DFT code (4 atoms): 11 s on 16 vCPUs (Intel Xeon).", "melt and quench of the insulator on the channel with PET-MAD, 10 runs (291 atoms): 1,056 to 1,921 s each on 16 vCPUs (AMD EPYC, Intel Xeon).", "r²SCAN relaxation of the stack in our DFT code, 10 runs (381 atoms): 415 to 1,038 s each on 16 vCPUs (AMD EPYC, Intel Xeon).", "melt, quench and vibrations of the glass with PET-MAD, on its energy's gradient, 6 runs (106 atoms): 4,862 to 5,026 s each on 4 vCPUs (AMD EPYC).", "r²SCAN relaxation of the glass in our DFT code, 6 runs (106 atoms): 108 to 220 s each on 16 vCPUs (AMD EPYC, Intel Xeon).", "levels of the glass in our DFT code, once with HSE06 and twice with dielectric-dependent PBE0, 6 runs (106 atoms): 182 to 493 s each on 16 vCPUs (AMD EPYC, Intel Xeon)."]}